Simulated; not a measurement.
{"formula": "TlSrZnBr5", "space_group": "C2/c", "property": "electric field gradients and quadrupole couplings", "method": {"name": "r²SCAN+rVV10", "program": "dft", "known_error": "In our tests on 74 crystals, 83 quadrupole couplings of various elements lay typically 10% from the measured ones, and within 25% four times in five, though small ones can be far off."}, "notes": ["The gradients are for atoms at rest. Vzz is the tensor's principal value of largest size. A coupling is the size of eQVzz/h, for the isotope's tabulated quadrupole moment Q (Stone, IAEA, INDC(NDS)-0833, 2021). A site's number counts its element's sites in the structure's order.", "Spin–orbit coupling is left out, which can move the gradients at and beside Tl. In our tests it moved some heavy elements' by next to nothing, and Bi's in Bi₂Se₃ by over half.", "We haven't compared a gradient at Tl with measurement, so the known error doesn't cover it.", "The remaining notes are on the crystal's structure and ground state.", "Without spin–orbit coupling, the gap in r²SCAN+rVV10 of a halide of Tl or Pb is typically about 10% too narrow.", "With spin–orbit coupling a gap in r²SCAN+rVV10 is usually too narrow, so it needn't be nearer the real one than the gap without."], "values": {"sites": {"Tl": {"Vzz_1e21_V_per_m2": 14.3, "asymmetry": 0.49}, "Sr": {"Vzz_1e21_V_per_m2": -5.62, "asymmetry": 0.15, "isotope": "87Sr", "quadrupole_coupling_size_MHz": 41.4, "highest_NQR_line_MHz": 6.89}, "Zn": {"Vzz_1e21_V_per_m2": -1.12, "asymmetry": 0.62, "isotope": "67Zn", "quadrupole_coupling_size_MHz": 3.3, "highest_NQR_line_MHz": 0.929}, "Br1": {"Vzz_1e21_V_per_m2": -6.67, "asymmetry": 0.52, "Vzz_axis": "at 86° to its shortest bond (to Sr)", "isotope": "79Br", "quadrupole_coupling_size_MHz": 49.8, "highest_NQR_line_MHz": 26.0}, "Br2": {"Vzz_1e21_V_per_m2": 22.3, "asymmetry": 0.19, "Vzz_axis": "towards a neighbouring Zn", "isotope": "79Br", "quadrupole_coupling_size_MHz": 167, "highest_NQR_line_MHz": 83.9}, "Br3": {"Vzz_1e21_V_per_m2": 20.9, "asymmetry": 0.06, "Vzz_axis": "towards a neighbouring Zn", "isotope": "79Br", "quadrupole_coupling_size_MHz": 156, "highest_NQR_line_MHz": 77.9}}}, "structure": {"cell": {"a": 9.411, "b": 12.677, "c": 10.216, "beta": 113.14}, "sites": [["Tl", "4e", 0, 0.3586, 0.25], ["Sr", "4a", 0, 0, 0], ["Zn", "4e", 0, 0.6823, 0.25], ["Br", "4e", 0, 0.1095, 0.25], ["Br", "8f", 0.1343, 0.2117, 0.6393], ["Br", "8f", 0.1681, 0.4259, 0.9457]], "relaxed_in": "r²SCAN+rVV10", "starting_structure": "a calculated one from the Alexandria database"}, "ground_state": {"method": "r²SCAN+rVV10", "program": "dft", "energy_above_hull_meV_per_atom": 60, "magnetic_order": "none"}, "notes_on_the_results": {"notes": ["By Löwdin's projections, Br1's p orbital along the axis of Vzz holds 1.87 electrons, and the two across it 1.79 each on average; Br2's p orbital along the axis of Vzz holds 1.75 electrons, and the two across it 1.89 each on average; Br3's p orbital along the axis of Vzz holds 1.77 electrons, and the two across it 1.88 each on average. These counts move charge from anions to cations, so they compare only between sites with like neighbours, and to about 0.03 electron. In our tests an imbalance of under 0.2 electron followed the gradient poorly."]}, "run_times": {"this_property": ["r²SCAN+rVV10 single point with electric field gradients (16 atoms, 84 k-points): 23 s on 16 vCPUs (Intel Xeon).", "r²SCAN+rVV10 single point (16 atoms, 84 k-points): 24 s on 16 vCPUs (Intel Xeon).", "Together these used 13 vCPU-minutes."]}}